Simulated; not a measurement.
{"formula": "Cu3Se2", "space_group": "R3m", "property": "orbital make-up of the electronic states", "method": {"name": "r²SCAN, with Löwdin's projections of the states", "program": "our DFT code", "known_error": "In our tests on 61 crystals, our DFT code and VASP agreed within 0.05 eV on a centre and 1 point on a share nine times in ten, but another choice of orbitals often changes a share by 10 to 60% of itself, and typically moves a centre by 0.1 eV, or by 0.3 for an early metal's d and 0.7 for a metal's p."}, "notes": ["Our DFT code projects the states on free atoms' orbitals, made orthogonal by Löwdin's method, and our own script averages over energy, so counts and shares are approximate.", "A shell's centre is the mean energy of the middle 80% of its filled states, over all its element's atoms, and its marks are the means around their 10% and 90% points. Its count includes its share of the bonds, so a formally empty shell has one too.", "Energies are from the Fermi level, and states are counted down to −12 eV, or −17 for Se 4p. A shell may have gaps between its marks, so its centre is a mean and needn't be a level. Weight in a distant band can pull a mark far out, and the centre too.", "Densities of states are of both spins, and are converged to about 5%, except beside narrow peaks and in dips. Those at the Fermi level are averaged over about 0.1 eV, so beside a steep edge they take in its tail.", "The rest of the states lies in shells that aren't named, such as most elements' outer s, or in no orbital, as between the atoms. Most metals' empty p shells aren't projected on, so their neighbours' counts and shares take in part of that weight.", "These states are calculated without spin–orbit coupling, which would split Se 4p."], "caution": "The crystal's structure or ground state is in some doubt; see the notes after the results.", "values": {"filled_shells": {"Cu 3d": {"electrons_per_atom": 9.7, "centre_eV": -2.4, "lower_mark_eV": -4.0, "upper_mark_eV": -1.2}, "Se 4p": {"electrons_per_atom": 4.9, "centre_eV": -3.97, "lower_mark_eV": -6.2, "upper_mark_eV": -0.6}}, "states_at_the_fermi_level_per_eV_per_atom": 0.55, "mean_states_per_eV_per_atom_in_ranges_from_the_fermi_level": {"−1.5 to 0 eV": 0.88, "−0.3 to 0 eV": 0.7, "0 to 0.3 eV": 0.4, "0 to 1.5 eV": 0.13}, "shares_at_the_fermi_level_percent": {"Se 4p": 51, "Cu 3d": 44, "the rest": 5}, "states_at_the_fermi_level_per_eV_per_atom_of_its_element": {"Cu 3d": 0.4, "Se 4p": 0.7}}, "structure": {"cell": {"a": 3.965, "c": 19.71}, "sites": [["Cu", "3a", 0, 0, 0], ["Cu", "3a", 0, 0, 0.2419], ["Cu", "3a", 0, 0, 0.4925], ["Se", "3a", 0, 0, 0.1199], ["Se", "3a", 0, 0, 0.6229]], "relaxed_in": "r²SCAN", "starting_structure": "a calculated one from the Alexandria database"}, "ground_state": {"method": "r²SCAN", "program": "our DFT code", "energy_above_hull_meV_per_atom": 50, "magnetic_order": "none"}, "notes_on_the_results": {"notes": ["Within 1.5 eV of the Fermi level the density of states, per eV and atom and averaged over about 0.1 eV, is highest (1.46) at the lower end of that range. Unaveraged, it is under 0.002, as in a gap or a very light band, from about +0.84 to +1.24 eV.", "The remaining notes are on the crystal's structure and ground state.", "The crystal lies 50 meV per atom above another structure of this formula, a measured one (COD 9009856) in space group P-42_1m."]}, "run_times": {"this_property": ["Our DFT code, r²SCAN single point with density of states (5 atoms, 11×11×11 k-mesh, 19×19×19 k-mesh for the density of states): 61 s on 16 vCPUs (Intel Xeon)."]}}